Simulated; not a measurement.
{"formula": "MgO", "space_group": "P6_3/mmc", "property": "Seebeck coefficient against doping and temperature", "of": {"carriers": "electrons"}, "method": {"name": "Boltzmann equation at a constant relaxation time, on r²SCAN's bands with spin–orbit coupling", "program": "The DFT code and BoltzTraP2 26.3.1", "known_error": "In our only tests with gaps over 1 eV in r²SCAN, on three oxides and TiCoSb, whose gaps reach 2.2 eV, it fell short of all 14 measured coefficients, typically by a third. Our checks add no k-points between the lines that a note describes, so a value can occasionally be off by several times what they show, above all where many bands cross near an edge, as in a supercell."}, "notes": ["Each mass is that of one parabolic band with as many electrons and the same conductivity or Seebeck coefficient.", "The values without an axis are for grains of all orientations side by side.", "While one sign of carrier conducts, the coefficient depends on how the relaxation time changes with energy, and not on its length. The second set of values has scattering in proportion to the density of states, which in doped crystals missed measurements by more, nearly always falling short, and sometimes had the wrong sign.", "The highest power factor is sought among the dopings of 10¹⁷ to 10²¹ per cm³ that give the coefficient the carriers' own sign, and leave the Fermi level within 0.5 eV of the gap.", "Doping only moves the Fermi level in the static crystal's bands, which is crude at 10²¹ per cm³. Phonon drag and polarons are left out, and whether the crystal can be so doped or so heated isn't calculated.", "The remaining notes are on the crystal's structure and ground state.", "The gap in r²SCAN is typically 20 to 30% too narrow, by our tests."], "structure": {"cell": {"a": 2.965, "c": 29.46}, "sites": [["Mg", "2a", 0, 0, 0], ["Mg", "2b", 0, 0, 0.25], ["Mg", "4f", "1/3", "2/3", 0.0825], ["Mg", "4f", "1/3", "2/3", 0.6649], ["O", "4e", 0, 0, 0.1237], ["O", "4f", "1/3", "2/3", 0.2061], ["O", "4f", "1/3", "2/3", 0.5412]], "relaxed_in": "r²SCAN", "starting_structure": "a calculated one from the Alexandria database"}, "values": {"net_doping_per_cm3": [1e+18, 1e+19, 1e+20, 1e+21], "seebeck_coefficient_microvolt_per_K": {"300 K": [-384, -196, -63, null], "600 K": [-478, -283, -112, null], "900 K": [-528, -332, -147, null]}, "seebeck_coefficient_with_scattering_by_density_of_states_microvolt_per_K": {"300 K": [-333, -148, -40, null], "600 K": [-425, -232, -85, null], "900 K": [-483, -288, -120, null]}, "seebeck_coefficient_by_axis_microvolt_per_K": {"a": {"300 K": [-390, -203, -69, null], "600 K": [-486, -292, -119, null], "900 K": [-537, -340, -154, null]}, "c": {"300 K": [null, null, null, null], "600 K": [null, null, null, null], "900 K": [null, null, null, null]}}, "conductivity_over_relaxation_time_1e18_per_ohm_m_s": {"300 K": [0.062, 0.61, 5.3, null], "600 K": [0.057, 0.56, 5.0, null], "900 K": [0.052, 0.52, 4.8, null]}, "conductivity_over_relaxation_time_by_axis_1e18_per_ohm_m_s": {"a": {"300 K": [0.073, 0.73, 6.9, null], "600 K": [0.071, 0.7, 6.8, null], "900 K": [0.068, 0.68, 6.6, null]}, "c": {"300 K": [null, null, null, null], "600 K": [null, null, null, null], "900 K": [null, null, null, null]}}, "fermi_level_above_the_conduction_band_bottom_eV": {"300 K": [-0.05, 0.02, 0.16, null], "600 K": [-0.16, -0.03, 0.15, null], "900 K": [-0.29, -0.11, 0.12, null]}, "conductivity_mass_in_electron_masses": {"300 K": [0.45, 0.46, 0.54, null], "600 K": [0.5, 0.51, 0.56, null], "900 K": [0.54, 0.54, 0.58, null]}, "seebeck_mass_in_electron_masses": {"300 K": [0.42, 0.43, 0.46, null], "600 K": [0.44, 0.44, 0.44, null], "900 K": [0.44, 0.44, 0.43, null]}, "highest_power_factor_over_relaxation_time_1e10_W_per_m_K2_s": {"300 K": 2.6, "600 K": 6.7, "900 K": 11}, "doping_at_that_power_factor_per_cm3": {"300 K": 3e+19, "600 K": 6e+19, "900 K": 9e+19}, "seebeck_coefficient_at_that_power_factor_microvolt_per_K": {"300 K": -122, "600 K": -148, "900 K": -158}, "gap_of_these_bands_eV": 5.16}, "ground_state": {"method": "r²SCAN", "program": "dft", "energy_above_hull_meV_per_atom": 44, "magnetic_order": "none"}, "notes_on_the_results": {"notes": ["The bands have a gap of 5.16 eV, against a gap of 5.17 eV without spin–orbit coupling.", "The sums count the calculated bands' states within 1.2 eV of the band edges, with BoltzTraP2's limit on the Fermi function's argument (fd._FD_XMAX) set to 60. For the second set, our script finds the mean squared velocity at each energy in bins of 0.005 meV, on up to eight randomly shifted k-meshes.", "BoltzTraP2 interpolated the bands from 243 k-points that symmetry leaves distinct, and misses further points near the edges by about 3 meV. The crystal's lattice planes lie up to 29.5 Å apart, so each k-point near a band edge was put on a line of 16 across the zone, at right angles to those planes. As a check, the sums were repeated with lines of half as many, and with a Fourier series that is smoother from one line to the next, each time with other random shifts. That changes the given tables of Seebeck coefficients and conductivities by 5% or less, with a coefficient's size taken as at least 86 μV/K and at most 500. Any that it changes by over 5%, or doesn't give, is null, as is an axis's coefficient wherever its conductivity is. So is any mass or power factor that rests on one, or itself changes by over 10%, or whose best doping isn't settled.", "A Seebeck coefficient is also null where the Fermi level would lie over 0.5 eV beyond the gap, which wasn't calculated.", "The remaining notes are on the crystal's structure and ground state.", "The crystal lies 44 meV per atom above another structure of this formula, a measured one (COD 9006768) in space group Fm-3m."]}, "run_times": {"this_property": ["r²SCAN+SOC single point with band energies, 2 runs (24 atoms, 64 k-points): 15 s (bands at 37 k-points) and 16 s (bands at 42 k-points) on 16 vCPUs.", "r²SCAN+SOC single point with band energies (24 atoms, 64 k-points, bands at 190 k-points): 48 s on 16 vCPUs (Intel Xeon).", "BoltzTraP2, band interpolation and Boltzmann transport, 3 runs (24 atoms, 32 bands): from 81 s (135 irreducible k-points) to 3.5 min (243 irreducible k-points) on 4 vCPUs (AMD EPYC), summing to 7.8 min.", "Together these used 52 vCPU-minutes."]}}